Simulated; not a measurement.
{"formula": "K2Cd(CN)4", "space_group": "Fd-3m", "property": "the elastic constants, and the bulk, shear and Young's moduli", "method": {"name": "small strains, starting from the crystal as relaxed in vdW-DF2", "program": "VASP 6.6.1", "run_in": "vdW-DF2", "as_run": ["VASP strained the relaxed crystal, in vdW-DF2."], "in_general": "The cell is strained slightly along each independent direction, its atoms are relaxed, and the elastic constants are read from the stresses, in the ground state's own method and magnetic order. The moduli are Hill's means for a dense polycrystal at 0 K. They say how a perfect crystal gives at first, and nothing of when it yields or breaks. Our DFT code, VASP or ABINIT gives the forces and stresses, and our own scripts fit the constants to them. Outside our DFT code they also relax the atoms, and they correct VASP's stress for its cutoff."}, "notes": ["VASP strained the relaxed crystal, in vdW-DF2."], "structure": {"origin_choice": 2, "cell": {"a": 13.005}, "sites": [["K", "16c", 0, 0, 0], ["Cd", "8b", 0.375, 0.375, 0.375], ["C", "32e", 0.2746, 0.2746, 0.2746], ["N", "32e", 0.2227, 0.2227, 0.2227]], "relaxed_in": "vdW-DF2", "starting_structure": "a calculated one from the Materials Project"}, "values": {"bulk_modulus_in_GPa": 17, "shear_modulus_in_GPa": 2, "Young's_modulus_in_GPa": 7}, "notes_on_the_results": {"notes": ["Elastic constants in GPa (atoms relaxed under strains of about 1%): C₁₁ = 21.7, C₁₂ = 15.2, C₄₄ = 2.0.", "A polycrystal, by Hill's mean: bulk modulus 17.4 GPa, shear modulus 2.4 GPa, Young's modulus 6.9 GPa, Poisson's ratio 0.43."]}, "run_times": {"this_calculation": ["The learned potential PET-OMat, finite-difference Hessian to precondition DFT's relaxation, 3 runs (22 atoms): 5 to 11 s each on 4 vCPUs (AMD EPYC), summing to 25 s.", "VASP, vdW-DF2 relaxation in a fixed cell for the elastic constants, 3 runs (22 atoms, 4×4×4 k-mesh): from 3.1 min (2 steps) to 15 min (8 steps) on 32 vCPUs, summing to 28 min.", "Together these used 15 vCPU-hours."]}}